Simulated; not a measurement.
{"formula": "Rb2NaAl6F21", "space_group": "C2", "property": "electronic permittivity and Born charges", "method": {"name": "HSE06 perturbation theory, with the ions held, on the structure from r²SCAN", "program": "dft", "known_error": "In our tests of HSE06 on 19 crystals without moments, the electronic permittivity was typically 2% from the measured one, and at worst 35% too low."}, "notes": ["The indices and the reflectance, at normal incidence, hold well below the gap and above the vibrations, and the polarisability is by Clausius and Mossotti's relation. A single permittivity is a mean over directions, and the single index and the reflectance follow from the mean electronic permittivity. The principal indices are listed lowest first, and the birefringence is their spread.", "Tensors have x along a and y in the plane of a and b, and a Born tensor is that of the atom at its site's listed position, with a row for each direction of the field. An element's sites are numbered in the structure's order.", "The structure's stability wasn't tested in HSE06.", "The remaining notes are on the crystal's structure and ground state.", "The gap of a halide in r²SCAN is typically 25 to 35% too narrow, by our tests."], "values": {"electronic_permittivity": 1.85, "refractive_index": 1.36, "principal_refractive_indices": [1.356, 1.361, 1.361], "birefringence": 0.005, "reflectance_below_the_gap": 0.023, "electronic_polarisability_Å3_per_formula_unit": 20.6, "electronic_permittivity_tensor": [[1.85, 0, 0], [0, 1.85, 0], [0, 0, 1.84]], "born_charges_e": [{"site": "Rb", "mean": 1.22, "tensor": [[1.21, -0.03, -0.01], [-0.03, 1.24, -0.03], [-0.01, -0.04, 1.22]]}, {"site": "Na", "mean": 1.07, "tensor": [[1.05, 0, 0], [0, 1.05, 0], [0, 0, 1.12]]}, {"site": "Al1", "mean": 2.9, "tensor": [[3.12, 0, 0.01], [0, 2.74, 0.02], [-0.01, -0.08, 2.84]]}, {"site": "Al2", "mean": 2.9, "tensor": [[2.83, -0.17, -0.03], [-0.16, 3.03, 0.04], [0.06, -0.02, 2.84]]}, {"site": "Al3", "mean": 2.9, "tensor": [[2.83, 0.16, 0.01], [0.16, 3.02, 0.02], [-0.06, 0, 2.84]]}, {"site": "F1", "mean": -1.0, "tensor": [[-0.75, 0, 0], [0, -0.65, 0], [0, 0, -1.6]]}, {"site": "F2", "mean": -1.01, "tensor": [[-1.35, -0.34, -0.02], [-0.35, -0.96, 0.04], [-0.02, 0.04, -0.72]]}, {"site": "F3", "mean": -1.0, "tensor": [[-1.33, 0.34, -0.01], [0.34, -0.92, -0.01], [-0.01, -0.02, -0.74]]}, {"site": "F4", "mean": -0.97, "tensor": [[-0.85, 0.04, -0.01], [0.04, -0.88, -0.03], [-0.02, -0.02, -1.19]]}, {"site": "F5", "mean": -0.98, "tensor": [[-0.9, 0, -0.03], [-0.01, -0.86, 0.06], [-0.02, 0.06, -1.18]]}, {"site": "F6", "mean": -0.98, "tensor": [[-0.86, -0.04, 0.06], [-0.04, -0.89, 0.03], [0.05, 0.02, -1.19]]}, {"site": "F7", "mean": -1.0, "tensor": [[-0.76, 0.02, -0.03], [0.01, -1.54, -0.01], [-0.04, 0.01, -0.7]]}, {"site": "F8", "mean": -0.99, "tensor": [[-1.33, 0.34, 0], [0.34, -0.93, 0.01], [0.01, 0.03, -0.72]]}, {"site": "F9", "mean": -1.01, "tensor": [[-1.34, -0.34, 0.03], [-0.35, -0.96, -0.04], [0.02, -0.05, -0.71]]}, {"site": "F10", "mean": -1.01, "tensor": [[-0.76, -0.02, 0.03], [-0.01, -1.54, 0.01], [0.04, 0.01, -0.72]]}, {"site": "F11", "mean": -1.01, "tensor": [[-0.67, -0.06, 0], [-0.06, -0.72, 0], [0, 0, -1.62]]}]}, "structure": {"cell": {"a": 12.044, "b": 6.975, "c": 10.149, "beta": 113.2}, "sites": [["Rb", "4c", 0.1368, 0, 0.9067], ["Na", "2a", 0, 0.4787, 0], ["Al", "4c", 0.0635, 0.4651, 0.6909], ["Al", "4c", 0.1867, 0.2154, 0.31], ["Al", "4c", 0.1867, 0.716, 0.307], ["F", "2b", 0, 0.5127, 0.5], ["F", "4c", 0.0347, 0.6489, 0.2861], ["F", "4c", 0.0526, 0.2839, 0.3397], ["F", "4c", 0.1075, 0.2239, 0.1252], ["F", "4c", 0.1231, 0.4222, 0.8757], ["F", "4c", 0.1402, 0.717, 0.12], ["F", "4c", 0.1454, 0.9647, 0.3118], ["F", "4c", 0.1603, 0.2833, 0.6641], ["F", "4c", 0.1754, 0.6495, 0.712], ["F", "4c", 0.2308, 0.4656, 0.3133], ["F", "4c", 0.2305, 0.7045, 0.4989]], "relaxed_in": "r²SCAN", "starting_structure": "a measured one from the Crystallography Open Database"}, "ground_state": {"method": "r²SCAN", "program": "dft", "energy_above_hull_meV_per_atom": 1, "magnetic_order": "none"}, "run_times": {"this_property": ["HSE06 single point (30 atoms, 9 k-points): 25 s on 16 vCPUs (AMD EPYC).", "HSE06 DFPT permittivity and Born charges with their ground state (30 atoms, 9 k-points, further k-points of its own for the field's response): 80 s on 16 vCPUs (AMD EPYC).", "Together these used 28 vCPU-minutes."]}}